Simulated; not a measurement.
{"formula": "TiP2O7", "space_group": "Pa-3", "property": "infrared spectrum", "method": {"name": "r²SCAN, from the harmonic vibrations at Γ and the Born charges", "program": "dft", "known_error": "In our tests of r²SCAN on 200 measured infrared and Raman lines of 41 crystals, half of the frequencies were within 1.6% and nine in ten within 7%, soft ones worst, but no intensity was compared with a measurement."}, "notes": ["By symmetry, the optical modes are 4Ag + 4Eg + 12Tg, seen in Raman spectra alone; 17Tu, seen in infrared spectra alone; and 6Au + 6Eu, seen in neither.", "Only a few kinds of bond are examined in naming a mode's motion, so it may also stretch others.", "The lines are at their harmonic, transverse frequencies. Stability away from Γ wasn't calculated. Intensities are areas, averaged over directions and for a mole of the formula as it's written. A relative one has the largest as 100, and is null where symmetry forbids the line. Only the main shares of the kinetic energy are given.", "The remaining notes are on the crystal's structure and ground state.", "A real form can lie above another if it is made at high pressure or temperature. DFT can also misrank two forms, as r²SCAN puts rutile above anatase, and hcp Co above bcc.", "In a wide-gap oxide of Ti, V, Nb, Ta, Mo or W, the gap in r²SCAN is typically 0 to 15% below the measured edge of absorption, by our tests."], "caution": "Some of these results are doubtful; see the notes after them.", "structure": {"cell": {"a": 8.142}, "sites": [["Ti", "4a", 0, 0, 0], ["P", "8c", 0.3883, 0.3883, 0.3883], ["O", "4b", 0.5, 0.5, 0.5], ["O", "24d", 0.0583, 0.7129, 0.4147]], "relaxed_in": "r²SCAN", "starting_structure": "a calculated one from the Materials Project"}, "values": {"infrared_active_lines": 17, "strongest_line_cm-1": 1072, "its_intensity_km_per_mol": 8725, "total_intensity_km_per_mol": 18205, "highest_polar_longitudinal_frequency_cm-1": 1285, "lines": [{"frequency_cm-1": 8, "symmetry": "Eu", "relative_intensity": null, "raman_active": false, "kinetic_energy": "O 84%", "motion": "bends P₂O₇ groups"}, {"frequency_cm-1": 39, "symmetry": "Tu", "relative_intensity": 0, "raman_active": false, "kinetic_energy": "O 86%", "motion": "bends P₂O₇ groups"}, {"frequency_cm-1": 68, "symmetry": "Tu", "relative_intensity": 0, "raman_active": false, "kinetic_energy": "O 92%", "motion": "bends P₂O₇ groups"}, {"frequency_cm-1": 82, "symmetry": "Au", "relative_intensity": null, "raman_active": false, "kinetic_energy": "O 63%, P 22%, Ti 15%"}, {"frequency_cm-1": 84, "symmetry": "Tg", "relative_intensity": null, "raman_active": true, "kinetic_energy": "O 99%", "motion": "turns P₂O₇ groups"}, {"frequency_cm-1": 126, "symmetry": "Tu", "relative_intensity": 0, "raman_active": false, "kinetic_energy": "O 65%, P 20%"}, {"frequency_cm-1": 138, "symmetry": "Au", "relative_intensity": null, "raman_active": false, "kinetic_energy": "O 81%, P 17%"}, {"frequency_cm-1": 166, "symmetry": "Eu", "relative_intensity": null, "raman_active": false, "kinetic_energy": "O 51%, Ti 26%, P 23%"}, {"frequency_cm-1": 190, "symmetry": "Tu", "relative_intensity": 0, "raman_active": false, "kinetic_energy": "O 63%, P 20%, Ti 17%"}, {"frequency_cm-1": 199, "symmetry": "Tg", "relative_intensity": null, "raman_active": true, "kinetic_energy": "O 93%", "motion": "turns P₂O₇ groups"}, {"frequency_cm-1": 218, "symmetry": "Tu", "relative_intensity": 0, "raman_active": false, "kinetic_energy": "O 60%, Ti 26%"}, {"frequency_cm-1": 233, "symmetry": "Ag", "relative_intensity": null, "raman_active": true, "kinetic_energy": "O 96%", "motion": "turns P₂O₇ groups"}, {"frequency_cm-1": 247, "symmetry": "Eg", "relative_intensity": null, "raman_active": true, "kinetic_energy": "O 85%, P 15%", "motion": "turns P₂O₇ groups"}, {"frequency_cm-1": 274, "symmetry": "Tg", "relative_intensity": null, "raman_active": true, "kinetic_energy": "O 88%", "motion": "turns P₂O₇ groups"}, {"frequency_cm-1": 277, "symmetry": "Tu", "relative_intensity": 16, "raman_active": false, "kinetic_energy": "O 51%, Ti 47%"}, {"frequency_cm-1": 282, "symmetry": "Eu", "relative_intensity": null, "raman_active": false, "kinetic_energy": "O 52%, Ti 47%"}, {"frequency_cm-1": 290, "symmetry": "Tg", "relative_intensity": null, "raman_active": true, "kinetic_energy": "O 93%", "motion": "bends P₂O₇ groups"}, {"frequency_cm-1": 290, "symmetry": "Tu", "relative_intensity": 23, "raman_active": false, "kinetic_energy": "O 55%, Ti 43%"}, {"frequency_cm-1": 314, "symmetry": "Ag", "relative_intensity": null, "raman_active": true, "kinetic_energy": "O 93%", "motion": "bends P₂O₇ groups"}, {"frequency_cm-1": 319, "symmetry": "Eg", "relative_intensity": null, "raman_active": true, "kinetic_energy": "O 98%", "motion": "bends P₂O₇ groups"}, {"frequency_cm-1": 330, "symmetry": "Tu", "relative_intensity": 25, "raman_active": false, "kinetic_energy": "Ti 59%, O 33%"}, {"frequency_cm-1": 350, "symmetry": "Au", "relative_intensity": null, "raman_active": false, "kinetic_energy": "Ti 58%, O 35%"}, {"frequency_cm-1": 373, "symmetry": "Tg", "relative_intensity": null, "raman_active": true, "kinetic_energy": "O 87%", "motion": "bends P₂O₇ groups"}, {"frequency_cm-1": 375, "symmetry": "Tu", "relative_intensity": 0, "raman_active": false, "kinetic_energy": "O 97%", "motion": "bends P₂O₇ groups"}, {"frequency_cm-1": 380, "symmetry": "Tg", "relative_intensity": null, "raman_active": true, "kinetic_energy": "O 88%", "motion": "bends P₂O₇ groups"}, {"frequency_cm-1": 388, "symmetry": "Tu", "relative_intensity": 0, "raman_active": false, "kinetic_energy": "O 98%", "motion": "bends P₂O₇ groups"}, {"frequency_cm-1": 397, "symmetry": "Eu", "relative_intensity": null, "raman_active": false, "kinetic_energy": "O 98%", "motion": "bends P₂O₇ groups"}, {"frequency_cm-1": 536, "symmetry": "Au", "relative_intensity": null, "raman_active": false, "kinetic_energy": "O 40%, P 38%, Ti 22%", "motion": "bends P₂O₇ groups"}, {"frequency_cm-1": 542, "symmetry": "Eg", "relative_intensity": null, "raman_active": true, "kinetic_energy": "O 54%, P 46%", "motion": "bends P₂O₇ groups"}, {"frequency_cm-1": 547, "symmetry": "Tu", "relative_intensity": 3, "raman_active": false, "kinetic_energy": "O 41%, P 36%, Ti 23%", "motion": "bends P₂O₇ groups"}, {"frequency_cm-1": 551, "symmetry": "Tg", "relative_intensity": null, "raman_active": true, "kinetic_energy": "O 59%, P 41%", "motion": "bends P₂O₇ groups"}, {"frequency_cm-1": 554, "symmetry": "Tg", "relative_intensity": null, "raman_active": true, "kinetic_energy": "O 52%, P 48%", "motion": "bends P₂O₇ groups"}, {"frequency_cm-1": 584, "symmetry": "Tu", "relative_intensity": 3, "raman_active": false, "kinetic_energy": "O 53%, P 32%, Ti 16%", "motion": "bends P₂O₇ groups"}, {"frequency_cm-1": 593, "symmetry": "Eu", "relative_intensity": null, "raman_active": false, "kinetic_energy": "O 56%, P 28%, Ti 16%", "motion": "bends P₂O₇ groups"}, {"frequency_cm-1": 610, "symmetry": "Tu", "relative_intensity": 0, "raman_active": false, "kinetic_energy": "O 57%, P 25%, Ti 17%", "motion": "bends P₂O₇ groups"}, {"frequency_cm-1": 703, "symmetry": "Ag", "relative_intensity": null, "raman_active": true, "kinetic_energy": "P 79%, O 21%", "motion": "stretches P–O symmetrically"}, {"frequency_cm-1": 714, "symmetry": "Tg", "relative_intensity": null, "raman_active": true, "kinetic_energy": "P 75%, O 25%", "motion": "stretches P–O symmetrically"}, {"frequency_cm-1": 985, "symmetry": "Tu", "relative_intensity": 22, "raman_active": false, "kinetic_energy": "O 85%", "motion": "stretches P–O"}, {"frequency_cm-1": 992, "symmetry": "Au", "relative_intensity": null, "raman_active": false, "kinetic_energy": "O 85%", "motion": "stretches P–O"}, {"frequency_cm-1": 1061, "symmetry": "Eg", "relative_intensity": null, "raman_active": true, "kinetic_energy": "O 63%, P 37%", "motion": "stretches P–O antisymmetrically"}, {"frequency_cm-1": 1064, "symmetry": "Tg", "relative_intensity": null, "raman_active": true, "kinetic_energy": "O 62%, P 38%", "motion": "stretches P–O antisymmetrically"}, {"frequency_cm-1": 1072, "symmetry": "Tu", "relative_intensity": 100, "raman_active": false, "kinetic_energy": "O 59%, P 40%", "motion": "stretches P–O antisymmetrically"}, {"frequency_cm-1": 1073, "symmetry": "Eu", "relative_intensity": null, "raman_active": false, "kinetic_energy": "O 58%, P 41%", "motion": "stretches P–O antisymmetrically"}, {"frequency_cm-1": 1082, "symmetry": "Tu", "relative_intensity": 14, "raman_active": false, "kinetic_energy": "O 59%, P 40%", "motion": "stretches P–O antisymmetrically"}, {"frequency_cm-1": 1148, "symmetry": "Tg", "relative_intensity": null, "raman_active": true, "kinetic_energy": "O 87%", "motion": "stretches P–O symmetrically"}, {"frequency_cm-1": 1173, "symmetry": "Au", "relative_intensity": null, "raman_active": false, "kinetic_energy": "O 96%", "motion": "stretches P–O"}, {"frequency_cm-1": 1178, "symmetry": "Tu", "relative_intensity": 2, "raman_active": false, "kinetic_energy": "O 95%", "motion": "stretches P–O"}, {"frequency_cm-1": 1189, "symmetry": "Ag", "relative_intensity": null, "raman_active": true, "kinetic_energy": "O 89%", "motion": "stretches P–O symmetrically"}, {"frequency_cm-1": 1295, "symmetry": "Tg", "relative_intensity": null, "raman_active": true, "kinetic_energy": "O 67%, P 33%", "motion": "stretches P–O antisymmetrically"}]}, "ground_state": {"method": "r²SCAN", "program": "dft", "energy_above_hull_meV_per_atom": 26, "magnetic_order": "none"}, "notes_on_the_results": {"notes": ["The Born charges, as means over directions and each element's atoms, are 6.46 for Ti, 5.00 for P and −2.35 for O. A line's dipole needn't follow from the mean Born charges, since their principal values run from −4.85 to −1.06 for O. A flat surface's strongest phonon polariton, at which the permittivity is −1, lies at 1237 cm⁻¹.", "The lowest vibration at Γ, at 8 cm⁻¹, is too near zero to tell whether the crystal would distort.", "The remaining notes are on the crystal's structure and ground state.", "The crystal lies 26 meV per atom above another structure of this formula, one built by analogy with a form of TiAs₂O₇, in space group P2_1/c."]}, "run_times": {"this_property": ["r²SCAN DFPT Γ-point phonons, permittivity and Born charges with their ground state (40 atoms, 3×3×3 k-mesh, further k-points of its own for the field's response): 97 s on 16 vCPUs (AMD EPYC)."]}}